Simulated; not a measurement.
{"formula": "CsFe2Se3", "space_group": "Cmcm", "property": "band gap", "method": {"name": "HSE06, without phonons or spin–orbit coupling", "program": "dft", "known_error": "In our tests on 44 magnetic insulators of 3d metals, HSE06 missed the measured gap, mostly an edge of absorption, by 0.7 eV on average, and was usually too wide."}, "notes": ["Whether the gap is direct is judged in the zone of the magnetic cell, which is twice as large as the crystal's primitive cell and folds its bands.", "HSE06 can open a false gap in a magnetic chalcogenide, pnictide or intermetallic compound of V, Cr, Fe, Co or Ni that is really a metal, or make a real gap far too wide: in one of our tests three times the measured one.", "The remaining notes are on the crystal's structure and ground state.", "r²SCAN+rVV10 can choose the wrong magnetic order, or give one to a crystal that really has none."], "values": {"band_gap_eV": 2.08, "gap_type": "indirect", "least_direct_gap_eV": 2.25}, "structure": {"cell": {"a": 9.711, "b": 11.84, "c": 5.733}, "sites": [["Cs", "4c", 0, 0.1626, 0.25], ["Fe", "8e", 0.3615, 0, 0], ["Se", "4c", 0, 0.6225, 0.25], ["Se", "8g", 0.2295, 0.8874, 0.25]], "relaxed_in": "r²SCAN+rVV10", "starting_structure": "a calculated one from the Materials Project"}, "ground_state": {"method": "r²SCAN+rVV10", "program": "dft", "energy_above_hull_meV_per_atom": 0, "band_gap_eV": 1.29, "magnetic_order": "antiferromagnetic"}, "run_times": {"this_property": ["HSE06 single point with band energies (24 atoms, 12 k-points, bands at 10 k-points, spin-polarised): 1.8 min on 32 vCPUs (AMD EPYC)."]}}